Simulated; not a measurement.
{"formula": "CsRb3I4", "space_group": "Cmmm", "property": "refractive index and optical absorption", "method": {"name": "r²SCAN with spin–orbit coupling, by independent particles, with the shift that would give HSE06's gap without the coupling, and without excitons, local fields or phonons", "program": "dft", "known_error": "In our tests it missed 15 measured gaps of compounds of Tl, Pb or Bi by 0.4 eV on average, mostly too low, and eight refractive indices were 4% too high."}, "notes": ["Each transition is smeared by 0.1 eV, which limits how well an onset is placed.", "The onsets rest on HSE06's gap, which is too narrow in such halides, and leave out excitons, which lower a real edge and so take back part of that error. In our tests on five, that gap lay from 1.5 eV under the measured edge of absorption to 0.3 above it.", "The remaining notes are on the crystal's structure and ground state.", "The gap of a halide in r²SCAN+rVV10 is typically 25 to 35% too narrow, by our tests.", "With spin–orbit coupling a gap in r²SCAN+rVV10 is usually too narrow, so it needn't be nearer the real one than the gap without."], "structure": {"cell": {"a": 10.48, "b": 14.8, "c": 5.225}, "sites": [["Cs", "2a", 0, 0, 0], ["Rb", "2b", 0.5, 0, 0], ["Rb", "4f", 0.25, 0.25, 0.5], ["I", "4h", 0.2601, 0, 0.5], ["I", "4i", 0, 0.2549, 0]], "relaxed_in": "r²SCAN+rVV10", "starting_structure": "a calculated one from the Alexandria database"}, "values": {"refractive_index_at_long_wavelengths": 1.7, "electronic_permittivity": 2.89, "refractive_index_at_589_nm": 1.74, "birefringence_at_long_wavelengths": 0.001, "birefringence_at_589_nm": 0.001, "abbe_number": 26, "onset_of_direct_absorption_at_1_per_μm_eV": 4.63, "onset_above_band_gap_eV": 0.03, "onset_of_direct_absorption_at_10_per_μm_eV": 5.4, "direct_absorption_at_589_nm_per_μm": 0, "efficiency_of_an_ideal_solar_cell_0.5_μm_thick_by_direct_absorption_percent": 0.0}, "ground_state": {"method": "r²SCAN+rVV10", "program": "dft", "energy_above_hull_meV_per_atom": 13, "magnetic_order": "none"}, "notes_on_the_results": {"notes": ["Every transition is moved up by 0.40 eV, which without the coupling would make the least direct gap 4.91 eV, as in HSE06. The coupling narrows r²SCAN's least direct gap by 0.31 eV, to 4.20 eV, which the shift makes 4.60 eV. It narrows r²SCAN's band gap by 0.31 eV, and the same change turns the 4.91 eV in HSE06 into 4.60 eV.", "Up to 12 eV, the mean ε₂, smoothed by 0.1 eV, has peaks of 4.1 at 6.8 eV and 4.3 at 8.5 eV.", "Without the coupling, by the same functional and shift, absorption would reach 1 per μm at 4.92 eV, which is 0.01 eV above its band gap of 4.91 eV; the index at 589 nm would be 1.73; the Abbe number would be 27.2; a film's efficiency would be 0.0%."]}, "run_times": {"this_property": ["r²SCAN single point, 2 runs (8 atoms): 10 s (32 k-points) and 14 s (96 k-points) on 4 vCPUs (Intel Xeon).", "r²SCAN single point with band energies, 2 runs (8 atoms, 32 k-points): 7 s (bands at 4 k-points) and 24 s (bands at 52 k-points) on 4 vCPUs.", "HSE06 single point with band energies (8 atoms, 12 k-points, bands at 4 k-points): 21 s on 16 vCPUs (Intel Xeon).", "r²SCAN+SOC single point with band energies (8 atoms, 32 k-points, with a search for the band edges over many further k-points): 8 s on 16 vCPUs (AMD EPYC).", "r²SCAN+SOC single point with independent-particle optics (8 atoms, 54 k-points, 1,458-point k-mesh for the optics, 236 bands): 4.5 min on 16 vCPUs (AMD EPYC).", "r²SCAN single point with independent-particle optics (8 atoms, 54 k-points, 1,458-point k-mesh for the optics, 118 bands): 2.0 min on 16 vCPUs (Intel Xeon).", "r²SCAN single point with independent-particle optics (8 atoms, 54 k-points, 118 bands, k·p interpolation between the k-points): 91 s on 4 vCPUs (Intel Xeon).", "Together these used 2.0 vCPU-hours."]}}